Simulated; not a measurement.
{"formula": "CeTiGe", "space_group": "P4/nmm", "property": "electric field gradients and quadrupole couplings", "method": {"name": "r²SCAN", "program": "dft", "known_error": "In our tests on 74 crystals, none a known magnet or with a U, 83 quadrupole couplings lay typically 10% from the measured ones, but small ones can be far off, and in four salts with nearly degenerate d orbitals Fe's Mössbauer splittings were mostly 1.6 to 3 times too large."}, "notes": ["The gradients are for atoms at rest. Vzz is the tensor's principal value of largest size. A coupling is the size of eQVzz/h, for the isotope's tabulated quadrupole moment Q (Stone, IAEA, INDC(NDS)-0833, 2021).", "Spin–orbit coupling is left out, which can move the gradients at and beside Ce. In our tests it moved some heavy elements' by next to nothing, and Bi's in Bi₂Se₃ by over half.", "The gradients are those of the magnetic state, whose order, uneven filling of the orbitals or slight distortion can give a site a gradient or an asymmetry that the structure's symmetry forbids. Where it makes a site's atoms differ, the largest is given. An NQR line leaves out the hyperfine field of that order, which would split it.", "The remaining notes are on the crystal's structure and ground state.", "A real form can lie above another if it is made at high pressure or temperature. DFT can also misrank two forms, as r²SCAN puts rutile above anatase, and hcp Co above bcc.", "r²SCAN leaves the 4f electron of trivalent Ce at the Fermi level, which can make an insulator a metal. A partly filled 4f shell has several states in r²SCAN, and a calculation can end in one that is up to 0.1 eV per atom above the lowest.", "r²SCAN can give a metal moments that are too large, or that the real one lacks, and can choose the wrong order."], "caution": "Some of these results are doubtful; see the notes after them.", "structure": {"origin_choice": 2, "cell": {"a": 4.11, "c": 8.075}, "sites": [["Ce", "2c", 0.25, 0.25, 0.3512], ["Ti", "2a", 0.75, 0.25, 0], ["Ge", "2c", 0.25, 0.25, 0.7788]], "relaxed_in": "r²SCAN", "starting_structure": "a calculated one from the Materials Project"}, "values": {"sites": {"Ce": {"Vzz_1e21_V_per_m2": null}, "Ti": {"Vzz_1e21_V_per_m2": -0.37, "asymmetry": 0.0, "Vzz_axis": "along c", "isotope": "49Ti", "quadrupole_coupling_size_MHz": 2.21, "highest_NQR_line_MHz": 0.475}, "Ge": {"Vzz_1e21_V_per_m2": 2.16, "asymmetry": 0.0, "isotope": "73Ge", "quadrupole_coupling_size_MHz": 10.2, "highest_NQR_line_MHz": 1.71}}}, "ground_state": {"method": "r²SCAN", "program": "dft", "energy_above_hull_meV_per_atom": 20, "magnetic_order": "ferromagnetic", "kind_of_order_is_decided_in_this_method": false}, "notes_on_the_results": {"notes": ["In 10²¹ V/m², Vzz comes out as +0.07 (asymmetry 0.00) at Ce. That isn't given as a value, since the f shell may be partly filled, and this calculation can't be relied on for which of its orbitals are filled.", "At Ti, a coarser mesh of k-points changes the gradient by 8%.", "At Ge, a coarser mesh of k-points may change the gradient by up to a quarter, or by 0.04 × 10²¹ V/m² where it is small.", "The remaining notes are on the crystal's structure and ground state.", "The crystal lies 20 meV per atom above another structure of this formula, one from the Materials Project in space group I4/mmm.", "The magnetic order is undecided, since the states that were compared may fill their orbitals differently."]}, "run_times": {"this_property": ["r²SCAN single point with electric field gradients, 2 runs (6 atoms, spin-polarised): 64 s (1,352 k-points) and 87 s (2,744 k-points) on 16 vCPUs (AMD EPYC)."]}}